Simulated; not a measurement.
{"formula": "TiAu8Zn2", "space_group": "C2/m", "property": "Mössbauer parameters", "of": {"nucleus": "197Au"}, "method": {"name": "r²SCAN", "program": "dft", "known_error": "Those of linear gold(I) were 11 to 38% too small, and those of square-planar gold(III) up to 1.9 mm/s off, most of all where the measured one is near zero. These runs use the DFT code's usual PAW data, as the ground state did."}, "notes": ["The hyperfine field rests on the calculated magnetic order, leaves out its orbital and dipolar parts, which can be as large, and isn't given as a value. It has hardly been tested at this nucleus, and may be several times off.", "Spin–orbit coupling is left out, which can move the gradients at and beside Au. In our tests it moved some heavy elements' by next to nothing, and Bi's in Bi₂Se₃ by over half.", "The gradients are those of the magnetic state, whose order, uneven filling of the orbitals or slight distortion can give a site a gradient or an asymmetry that the structure's symmetry forbids.", "Where the asymmetry is near 1, the signs and Vzz's axis say little."], "caution": "The crystal's structure or ground state is in some doubt; see the notes after the results.", "values": {"sites": {"Au1": {"isomer_shift_mm_per_s": null, "quadrupole_splitting_mm_per_s": -1.0, "Vzz_1e21_V_per_m2": -8.45, "asymmetry": 0.88, "Vzz_axis": "at 68° to its shortest bond (to Zn)", "contact_hyperfine_field_T": null}, "Au2": {"isomer_shift_mm_per_s": null, "quadrupole_splitting_mm_per_s": -0.37, "Vzz_1e21_V_per_m2": -3.22, "asymmetry": 0.75, "Vzz_axis": "along its bonds to Au and Zn", "contact_hyperfine_field_T": null}, "Au3": {"isomer_shift_mm_per_s": null, "quadrupole_splitting_mm_per_s": 1.15, "Vzz_1e21_V_per_m2": 9.52, "asymmetry": 0.96, "Vzz_axis": "at 49° to its shortest bond (to Zn)", "contact_hyperfine_field_T": null}, "Au4": {"isomer_shift_mm_per_s": null, "quadrupole_splitting_mm_per_s": -0.56, "Vzz_1e21_V_per_m2": -5.25, "asymmetry": 0.11, "Vzz_axis": "at 45° to its shortest bond (to Au)", "contact_hyperfine_field_T": null}}}, "structure": {"cell": {"a": 14.489, "b": 3.986, "c": 6.667, "beta": 107.5}, "sites": [["Ti", "2a", 0, 0, 0], ["Au", "4i", 0.1056, 0, 0.4549], ["Au", "4i", 0.1773, 0, 0.9078], ["Au", "4i", 0.3593, 0, 0.8101], ["Au", "4i", 0.4595, 0, 0.2702], ["Zn", "4i", 0.2773, 0, 0.3444]], "relaxed_in": "r²SCAN", "starting_structure": "a calculated one from the Alexandria database"}, "ground_state": {"method": "r²SCAN", "program": "dft", "energy_above_hull_meV_per_atom": 31, "magnetic_order": "antiferromagnetic", "kind_of_order_is_decided_in_this_method": false}, "notes_on_the_results": {"notes": ["The parameters are for atoms at rest. Velocities are for the γ ray of 77.3 keV. The splitting has the sign of eQVzz, for the ground level's tabulated quadrupole moment Q of +547 mb (Stone, IAEA, INDC(NDS)-0833, 2021). A site's number counts its element's sites in the structure's order.", "At Au1 the isomer shift comes out as +0.95 mm/s.", "At Au1 the calculation gives a contact hyperfine field of size 0.1 T.", "At Au2 the isomer shift comes out as +0.85 mm/s.", "At Au2 the calculation gives a contact hyperfine field of size 5.1 T.", "At Au3 the isomer shift comes out as +1.56 mm/s.", "At Au3 the calculation gives a contact hyperfine field of size 3.4 T.", "At Au4 the isomer shift comes out as +1.23 mm/s.", "At Au4 the calculation gives a contact hyperfine field of size 0.8 T.", "By Löwdin's projections in the DFT code, Au1's d orbitals hold 9.75 electrons, and dxy + dx²−y² − (dxz + dyz)/2 − dz² is +0.02, with z along the axis of Vzz; Au3's d orbitals hold 9.71 electrons, and dxy + dx²−y² − (dxz + dyz)/2 − dz² is −0.01, with z along the axis of Vzz; Au4's d orbitals hold 9.71 electrons, and dxy + dx²−y² − (dxz + dyz)/2 − dz² is −0.02, with z along the axis of Vzz. These counts move charge from anions to cations, so they compare only between sites with like neighbours, and to about 0.03 electron. A positive imbalance makes Vzz more positive, but uneven p orbitals, which aren't counted, often outweigh it.", "The isomer shift is against a source in Pt, from the density at the nucleus by a straight line that is fitted to the measured shifts of 12 sites. It misses those by nearly a fifth of their range, so the shift isn't given as a value.", "The remaining notes are on the crystal's structure and ground state.", "The magnetic order is undecided, since the lowest states are too close to rank with confidence. DFT often gives a metal weak moments that the real one lacks, so this one's may not be real.", "Spin–orbit coupling takes the ground state's largest spin moment from 0.48 to 0.30 μB."]}, "run_times": {"this_property": ["r²SCAN single point with electric field gradients (22 atoms, 560 k-points, spin-polarised): 14 min on 60 vCPUs (Intel Xeon).", "r²SCAN single point with electric field gradients on a coarser k-mesh as a check (22 atoms, 280 k-points, spin-polarised): 4.9 min on 16 vCPUs (Intel Xeon).", "r²SCAN single point (22 atoms, 288 k-points, spin-polarised): 9.4 min on 16 vCPUs (Intel Xeon).", "Together these used 17 vCPU-hours."]}}